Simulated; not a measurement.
{"property": "adsorption energy", "adsorbate": "N2H4", "adsorbate_name": "hydrazine", "adsorbate_formula": "H4N2", "surface": "bare hexagonal La₂O₃(0001)", "series": ["Adsorption of N2H4 on bare oxides, changing the oxide"], "definition": "The energy of the slab with one adsorbate, less those of the relaxed clean slab and the free adsorbate, so that a negative one means binding. It has no zero-point, thermal or spin–orbit term.", "method": "Plane-wave PAW DFT in our DFT code, with a dipole correction and Gaussian smearing of 0.01 eV, extrapolated to none. r²SCAN+rVV10 relaxed the slabs at a cutoff of 570 eV with the Γ point. rev-vdW-DF2, RPBE-D3, HSE06-D3 and ωB97M-V are self-consistent single points on those structures, at 510 eV (570 for ωB97M-V). D3 is the dftd3 library's, with zero damping for RPBE and Becke–Johnson damping for HSE06. VASP 6.6.1 repeated the main single points at 600 eV, from two starts of the spins and with a free moment. The free adsorbate is in a box, at Γ. Our DFT code's cutoffs are the middle of a smooth edge, and its single points have its search for lower electronic states. The slab's runs have no spin, and that with the adsorbate was tested for a magnetic state.", "slab": "The slab was cut from the bulk crystal, with 2 layers of five planes, of which the lowest is held. Its back is bare and relaxed. Its cell has 54 O and 36 La, and one adsorbate on one side, which is 0.83 per nm².", "search": "The learned potential PET-MAD with D3 proposed poses from 80 starts and 48 further moves. DFT took a few steps in 10 trials, and went on to relax 5. The search was for the whole molecule, and didn't look for its reactions, whose products may lie much lower. Starts were put in contact, so a barrier may lie between the gas and a structure here.", "known_errors": "Against 25 measured energies of small molecules on bare MgO, TiO₂ and ZnO, r²SCAN+rVV10 passed our check. It missed them by 0.12 eV on average (20% of their mean), always binding too strongly, and changes between like cases by 0.08 eV (23%). The other methods' errors in the energies were 9% in rev-vdW-DF2, 17% in RPBE-D3, 24% in HSE06-D3 and 19% in ωB97M-V. In 76 adsorptions of molecules on silicon and, less often, its oxide and nitride, mostly weak ones, the mean differences from our values corrected to CCSD(T) were 8% (0.05 eV) for r²SCAN+rVV10, 10% for rev-vdW-DF2, 12% for ωB97M-V, 15% for RPBE-D3 and 17% for HSE06-D3. In 70 random cases, two searches that were at least as thorough as this one differed by over 0.05 eV in five (by up to 1.2 eV, or about 50%), and in a sixth only one of them found a minimum with the molecule whole. So a lower structure is missed in a few per cent or more. In 25 cases, 1.3 to 2 times the area moved the energy by 0.02 eV on average (1%), and 0.19 at most. In 27 cases on nine crystalline faces, a slab half as thick again moved it by 0.01 eV on average (1%) and 0.08 at most, but on rutile TiO₂(110) the thickness moved it by up to 0.3 eV (12%).", "adsorption_energy_eV": {"r²SCAN+rVV10": -0.86, "rev-vdW-DF2": -0.78, "RPBE-D3": -0.74, "HSE06-D3": -0.91, "ωB97M-V": -0.86, "r²SCAN+rVV10 in VASP": -0.86}, "agreement": "The 5 functionals agree on the sign. They span 0.17 eV, or 20% of r²SCAN+rVV10's value.", "log10_of_the_desorption_rate_per_s": {"about": "Only an estimate, which takes the binding energy for the barrier. Its prefactor of 1e15 per second is assumed, and could be off by two or three powers of ten. Each 0.1 eV of error in the energy is about another, and r²SCAN+rVV10 mostly binds too strongly, so the true rate is probably higher, and may lie outside the range. A reaction may come first.", "150 °C": {"r²SCAN+rVV10": 5, "range_over_the_functionals": [4, 6]}, "300 °C": {"r²SCAN+rVV10": 7, "range_over_the_functionals": [7, 8]}}, "in_r²SCAN+rVV10": {"geometry": {"about": "A bond here is a distance within 0.4 Å of the sum of two covalent radii, or 0.3 Å with H.", "binding": "1 of its N is bonded to 1 La of the surface. It donates 1 hydrogen bond.", "bonds_to_the_surface": {"adsorbate N (which had bonds to 2 H and 1 N) to surface La (which had bonds to 6 O)": {"ang": [2.72], "bond_index_ICOBI": [0.31]}}, "hydrogen_bonds_ang": [{"adsorbate N–H···O": 2.02}], "height_of_its_lowest_N_over_the_outermost_O_ang": 2.15, "its_most_changed_bonds_free_and_adsorbed_ang": {"N–H": [[1.015, 1.021], [1.011, 1.015], [1.015, 1.017], [1.011, 1.013]], "N–N": [[1.434, 1.435]]}, "angles_free_and_adsorbed_deg": {"at its bonded N": [[107.2, 107.5, 111.8], [108.4, 108.6, 113.4]]}, "largest_move_in_the_slab_but_for_H_ang": {"O": 0.06}, "shortest_distance_to_its_periodic_images_ang": 9.32}, "parts_of_the_energy_eV": {"straining_the_slab": 0.04, "straining_the_adsorbate": 0.01, "joining_the_two_in_those_shapes": -0.91}, "rVV10's_term_within_the_whole_eV": -0.17, "bader_charges_e": {"net_on_the_adsorbate's_atoms": 0.02, "at_its_closest_bonds_before_and_after": {"adsorbate N (which had bonds to 2 H and 1 N)": [-0.69, -0.75], "surface La (which had bonds to 6 O)": [2.09, 2.09]}}, "dipole_of_the_free_adsorbate_debye": 1.91, "shift_of_the_vacuum_level_on_adsorption_eV": -0.44, "vibrations": {"about": "Harmonic and unscaled. The slab is fixed. Modes against the surface are rough, and those under 100 cm⁻¹ aren't listed.", "free_per_cm": [3555, 3549, 3451, 3439, 1686, 1671, 1332, 1302, 1119, 990, 799, 427], "adsorbed_per_cm": [3535, 3501, 3429, 3347, 1671, 1645, 1378, 1288, 1117, 1049, 865, 533, 342, 244, 173], "change_of_zero_point_energy_on_adsorption_eV": 0.06}, "other_relaxed_structures": [{"binding": "2 of its N are each bonded to 1 La of the surface. It donates 1 hydrogen bond.", "closest_bonds": ["adsorbate N (which had bonds to 2 H and 1 N) to surface La (which had bonds to 6 O), 2.88 Å", "adsorbate N (which had bonds to 2 H and 1 N) to surface La (which had bonds to 6 O), 2.92 Å"], "energy_from_the_same_zero_eV": -0.84}], "structure": {"about": "In Å, from the slab's nearest atom, with z along the outward normal.", "cell_ang": [[11.786, 0.0, 0.0], [-5.893, 10.207, 0.0], [0.0, 0.0, 27.0]], "adsorbate": ["N -0.07 2.27 2.13", "N -0.61 1.04 2.63", "H 0.87 2.47 2.47", "H -0.68 3.03 2.41", "H -0.24 0.84 3.55", "H -0.30 0.33 1.97"], "nearest_atoms_of_the_slab": ["O 0.00 0.00 0.00", "La -0.02 2.32 -0.58", "O -2.01 3.48 -0.06", "O 1.98 3.47 -0.02", "La -1.99 -1.09 -0.64", "La 1.96 -1.09 -0.65", "O -3.95 0.05 -0.04", "La -1.98 5.74 -0.65", "La 3.92 2.32 -0.64", "O -1.98 1.16 -2.12"]}}, "orbital_levels_from_the_vacuum_eV": {"about": "A thin slab's edges differ from a thick crystal's, and may be those of either face. An empty level within 1.2 eV of the vacuum is left out.", "r²SCAN+rVV10": {"clean_slab_over_the_whole_zone": {"highest_filled": -5.74, "lowest_empty": -1.34}, "free_adsorbate": {"highest_filled": -6.03}, "clean_slab_on_the_mesh": {"highest_filled": -5.81, "lowest_empty": -1.34}, "with_the_adsorbate_on_the_mesh": {"highest_filled": -5.36, "shares_of_those_on_the_adsorbate": [0.0]}}, "HSE06": {"clean_slab_over_the_whole_zone": {"highest_filled": -6.36}, "free_adsorbate": {"highest_filled": -6.9}, "clean_slab_on_the_mesh": {"highest_filled": -6.44}, "with_the_adsorbate_on_the_mesh": {"highest_filled": -6.0, "shares_of_those_on_the_adsorbate": [0.01]}}}, "runs_below": "They are those on the slab with its adsorbate, and any that ran out of memory. The references' had like inputs, and are left out with their warnings. The first steps were stopped after six on purpose, which our DFT code can call a failure.", "run_times": ["search for poses with the learned potential PET-MAD-S 1.6.0 and D3 (96 atoms): 678 s on 16 vCPUs (Intel Xeon).", "r²SCAN+rVV10 first steps from several poses in our DFT code, 3 runs (96 atoms): 135 to 338 s each on 8 vCPUs (AMD EPYC).", "r²SCAN+rVV10 relaxation in our DFT code, 5 runs (96 atoms): 29 to 200 s each on 8 vCPUs (AMD EPYC, Intel Xeon).", "r²SCAN+rVV10 forces at displaced structures, for vibrations, in our DFT code (96 atoms): 1,271 s on 8 vCPUs (Intel Xeon).", "r²SCAN+rVV10 single point in our DFT code, 2 runs (96 atoms): 248 to 425 s each on 8 vCPUs (Intel Xeon).", "rev-vdW-DF2 and RPBE single points in our DFT code (96 atoms): 57 s on 8 vCPUs (Intel Xeon).", "HSE06 single point in our DFT code (96 atoms): 416 s on 8 vCPUs (Intel Xeon).", "ωB97M-V single point in our DFT code (96 atoms): 1,066 s on 8 vCPUs (AMD EPYC)."]}